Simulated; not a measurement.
{"formula": "Ca3AgO4", "space_group": "Cmmm", "property": "electric field gradients and quadrupole couplings", "method": {"name": "r²SCAN", "program": "dft", "known_error": "In our tests on 74 crystals, none a known magnet or with a U, 83 quadrupole couplings lay typically 10% from the measured ones, but small ones can be far off, and in four salts with nearly degenerate d orbitals Fe's Mössbauer splittings were mostly 1.6 to 3 times too large."}, "notes": ["The gradients are for atoms at rest. Vzz is the tensor's principal value of largest size. A coupling is the size of eQVzz/h, for the isotope's tabulated quadrupole moment Q (Stone, IAEA, INDC(NDS)-0833, 2021). A site's number counts its element's sites in the structure's order.", "The gradients are those of the magnetic state, whose order, uneven filling of the orbitals or slight distortion can give a site a gradient or an asymmetry that the structure's symmetry forbids. Where it makes a site's atoms differ, the largest is given. An NQR line leaves out the hyperfine field of that order, which would split it.", "The remaining notes are on the crystal's structure and ground state.", "r²SCAN can choose the wrong magnetic order, or give one to a crystal that really has none."], "caution": "The crystal's structure or ground state is in some doubt; see the notes after the results.", "values": {"sites": {"Ag": {"Vzz_1e21_V_per_m2": 10.1, "asymmetry": 0.16}, "Ca1": {"Vzz_1e21_V_per_m2": 2.65, "asymmetry": 0.8, "isotope": "43Ca", "quadrupole_coupling_size_MHz": 2.62, "highest_NQR_line_MHz": 0.523}, "Ca2": {"Vzz_1e21_V_per_m2": -3.42, "asymmetry": 0.06, "isotope": "43Ca", "quadrupole_coupling_size_MHz": 3.38, "highest_NQR_line_MHz": 0.723}, "O1": {"Vzz_1e21_V_per_m2": -4.26, "asymmetry": 0.19, "Vzz_axis": "along b (towards a neighbouring Ca)", "isotope": "17O", "quadrupole_coupling_size_MHz": 2.64, "highest_NQR_line_MHz": 0.786}, "O2": {"Vzz_1e21_V_per_m2": 7.95, "asymmetry": 0.0, "Vzz_axis": "along b (along its bonds to Ag and Ca)", "isotope": "17O", "quadrupole_coupling_size_MHz": 4.92, "highest_NQR_line_MHz": 1.48}}}, "structure": {"cell": {"a": 6.83, "b": 9.195, "c": 3.449}, "sites": [["Ag", "2a", 0, 0, 0], ["Ca", "2b", 0.5, 0, 0], ["Ca", "4f", 0.25, 0.25, 0.5], ["O", "4h", 0.2713, 0, 0.5], ["O", "4i", 0, 0.2413, 0]], "relaxed_in": "r²SCAN", "starting_structure": "a calculated one from the Alexandria database"}, "ground_state": {"method": "r²SCAN", "program": "dft", "energy_above_hull_meV_per_atom": 68, "magnetic_order": "antiferromagnetic"}, "notes_on_the_results": {"notes": ["By Löwdin's projections, O1's p orbital along the axis of Vzz holds 1.74 electrons, and the two across it 1.65 each on average; O2's p orbital along the axis of Vzz holds 1.55 electrons, and the two across it 1.74 each on average. These counts move charge from anions to cations, so they compare only between sites with like neighbours, and to about 0.03 electron. In our tests an imbalance of under 0.2 electron followed the gradient poorly.", "The remaining notes are on the crystal's structure and ground state.", "Another structure of this formula, one from OQMD in space group Pm-3m, lies 61 meV per atom below the crystal.", "Without a U, the gap in r²SCAN of a compound with moments on an open d shell can be several times too narrow."]}, "run_times": {"this_property": ["r²SCAN single point with electric field gradients (16 atoms, 432 k-points, spin-polarised): 53 s on 16 vCPUs (Intel Xeon).", "r²SCAN single point (16 atoms, 432 k-points, spin-polarised): 38 s on 16 vCPUs (AMD EPYC).", "Together these used 24 vCPU-minutes."]}}